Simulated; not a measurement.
{"formula": "La6SbAs3S2", "space_group": "C2/m", "property": "relaxed structure and formation energy", "method": {"name": "r²SCAN+rVV10", "program": "dft"}, "notes": ["A learned potential took the relaxation's first steps, and DFT finished it. No distortion of lower symmetry was looked for, except any that an order of spins or orbitals brings, so the crystal may be unstable against one.", "The values with spin–orbit coupling rest on a further run, with no atom moved. All the others leave it out.", "The hull is built from a list of measured and predicted phases of these elements, in the same method. Most of those were relaxed by a learned potential and then loosely by DFT, which in a few left the potential's cell as it was.", "The states at the Fermi level are averaged over about 0.1 eV.", "A label such as La1 counts that element's sites, in the structure's order.", "Our list of phases has no other structure of this formula, so none was compared."], "structure": {"cell": {"a": 18.923, "b": 4.343, "c": 8.696, "beta": 103.38}, "sites": [["La", "4i", 0.1667, 0, 0.5832], ["La", "4i", 0.1712, 0, 0.0855], ["La", "4i", 0.4986, 0, 0.7379], ["Sb", "2a", 0, 0, 0], ["As", "2c", 0, 0, 0.5], ["As", "4i", 0.3341, 0, 0.1698], ["S", "4i", 0.3305, 0, 0.6627]], "relaxed_in": "r²SCAN+rVV10", "before_relaxation": {"source": "a calculated one from the Alexandria database", "space_group": "C2/m", "cell": {"a": 18.978, "b": 4.361, "c": 8.712, "beta": 103.27}, "sites": [["La", "4i", 0.1671, 0, 0.583], ["La", "4i", 0.1715, 0, 0.0859], ["La", "4i", 0.4983, 0, 0.7376], ["Sb", "2a", 0, 0, 0], ["As", "2c", 0, 0, 0.5], ["As", "4i", 0.3344, 0, 0.1698], ["S", "4i", 0.3305, 0, 0.6627]]}}, "values": {"formation_energy_eV_per_atom": -1.99, "energy_above_hull_meV_per_atom": 28, "cohesive_energy_eV_per_atom": 5.62, "band_gap_eV": 0.0, "states_at_fermi_level_per_eV_per_atom": 0.32, "unenhanced_sommerfeld_coefficient_mJ_per_K2_per_mol_of_atoms": 0.76, "density_g_per_cm3": 5.94, "volume_Å3_per_atom": 28.97, "magnetic_order": "none", "formation_energy_with_spin_orbit_eV_per_atom": -1.992, "band_gap_with_spin_orbit_eV": 0.0, "states_at_fermi_level_with_spin_orbit_per_eV_per_atom": 0.32, "dimensions_of_bonding": 3, "is_polar": false, "nearest_neighbours_Å": {"La–As": 3.0, "La–S": 3.01, "La–Sb": 3.14}, "neighbours": {"La1": "3 S (1 at 3.01 and 2 at 3.06 Å) and 3 As (2 at 3.06 and 1 at 3.07 Å) [LaS₃As₃ octahedron]", "La2": "3 As (1 at 3.00 and 2 at 3.09 Å), 2 S at 3.09 Å and 1 Sb at 3.15 Å", "La3": "3 As (2 at 3.00 and 1 at 3.08 Å), 1 S at 3.10 Å and 2 Sb at 3.14 Å [LaAs₃S, with angles of 90, 92, 93 and 177°]", "Sb": "6 La (4 at 3.14 and 2 at 3.15 Å) [octahedron]", "As1": "6 La (4 at 3.00 and 2 at 3.07 Å)", "As2": "6 La at 3.00 to 3.09 Å", "S": "6 La at 3.01 to 3.10 Å"}, "lowest_mixture_of_other_formulas": [{"formula": "La3As2S", "space_group": "Immm", "share_of_atoms": 0.667, "formation_energy_eV_per_atom": -2.078, "structure_is_from": "Alexandria"}, {"formula": "LaSb", "space_group": "Fm-3m", "share_of_atoms": 0.167, "formation_energy_eV_per_atom": -1.52, "structure_is_from": "the Materials Project"}, {"formula": "La3AsS2", "space_group": "Immm", "share_of_atoms": 0.167, "formation_energy_eV_per_atom": -2.275, "structure_is_from": "Alexandria"}], "energy_above_that_mixture_meV_per_atom": 28}, "notes_on_the_results": {"notes": ["Through its 3 As and 3 S, La1 shares edges with 12 La, and corners with 6 La (La–S/As–La 178 to 180°). Through its 3 As and 2 S, La2 shares edges with 8 La, and corners with 9 La (La–S/As–La 92 to 179°). Through its 3 As and 1 S, La3 shares edges with 5 La, and corners with 10 La (La–As/S–La 92 to 180°). That count leaves out Sb.", "The formation energy is relative to double hcp La, rhombohedral Sb, grey As and orthorhombic S₈.", "No lower state came from starting with parallel spins."], "on_the_method": {"known_error": "On compounds with a large volume per atom in our tests, it missed measured formation enthalpies by 0.06 eV per atom and volumes by 1.7% on average. Its competing phases and elements may have used any of our builds. Put on one zero, their energies agreed within 0.13 meV per atom in nine of ten, but about one magnetic run in fifty ended in another state."}}, "run_times": {"relaxation_and_ground_state": ["The learned potential PET-MAD, first guess at the structure, which DFT may not use (12 atoms): 13 s on 4 vCPUs (AMD EPYC).", "r²SCAN+rVV10 single point (12 atoms, 36 k-points, spin-polarised): 28 s on 4 vCPUs (AMD EPYC).", "r²SCAN+rVV10 single point, 4 runs (12 atoms): from 11 s (96 k-points, light settings) to 20 s (288 k-points) on 16 vCPUs (AMD EPYC), summing to 56 s.", "r²SCAN+rVV10 relaxation (12 atoms, 135 k-points, 4 steps): 19 s on 16 vCPUs (AMD EPYC).", "r²SCAN+rVV10 single point with band energies (12 atoms, 135 k-points, bands at 196 k-points): 24 s on 16 vCPUs (AMD EPYC).", "r²SCAN+rVV10 single point with density of states (12 atoms, 80 k-points, 640-point k-mesh for the density of states): 21 s on 16 vCPUs (AMD EPYC).", "r²SCAN+rVV10+SOC single point with density of states (12 atoms, 80 k-points, 640-point k-mesh for the density of states): 79 s on 16 vCPUs (AMD EPYC).", "Together these used 56 vCPU-minutes."]}}